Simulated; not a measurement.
{"formula": "Ti3PtZn2", "space_group": "P4mm", "property": "magnetic ground state among collinear orders", "method": {"name": "r²SCAN", "program": "dft", "known_error": "On metals with no moment on V to Ni or in an f shell in our tests, it told rightly whether a magnet has a net moment or is an antiferromagnet in 4 of 7, gave moments to 7 of 18 that have no magnetic order, and made weak magnets' moments several times too large. Its competing phases and elements may have used any of our builds. Put on one zero, their energies agreed within 0.13 meV per atom in nine of ten, but about one magnetic run in fifty ended in another state."}, "notes": ["The moments are spins alone, and a site's is that within a sphere whose radius is about 0.4 of its atom's shortest bond.", "A label such as Ti3 counts that element's sites, in the structure's order.", "The values with spin–orbit coupling rest on a further run, with no atom moved and the spins started along c. All the others leave it out."], "caution": "Some of these results are doubtful; see the notes after them.", "values": {"magnetic_order": "antiferromagnetic", "kind_of_order_is_decided_in_this_method": true, "net_moment_μB_per_formula_unit": 0.0, "site_moments_μB": {"Ti3": [0.71, -0.71], "Pt": [0.03, -0.03]}, "with_spin_orbit": {"sizes_of_spin_moments_μB": {"Ti": {"from": 0.0, "to": 0.7}}}, "without_it_on_the_same_k_points": {"sizes_of_spin_moments_μB": {"Ti": {"from": 0.0, "to": 0.7}}}, "list_of_orders": [{"order": "the ground state's order (spins opposed in all of the Ti3–Ti3 pairs at 3.23 Å)", "energy_meV_per_magnetic_atom": -14.7}, {"order": "no moments", "energy_meV_per_magnetic_atom": 0}]}, "structure": {"cell": {"a": 3.236, "c": 8.918}, "sites": [["Ti", "1a", 0, 0, 0], ["Ti", "1a", 0, 0, 0.3414], ["Ti", "1b", 0.5, 0.5, 0.5242], ["Pt", "1b", 0.5, 0.5, 0.8514], ["Zn", "1a", 0, 0, 0.6877], ["Zn", "1b", 0.5, 0.5, 0.1754]], "relaxed_in": "r²SCAN", "starting_structure": "a calculated one from the Open Quantum Materials Database"}, "ground_state": {"method": "r²SCAN", "program": "dft", "energy_above_hull_meV_per_atom": 84}, "notes_on_the_results": {"notes": ["By their coarse meshes of k-points, the list's energies can be several meV off.", "Spins are opposed in all of the Ti3–Ti3 pairs at 3.24 Å and in none at 4.58 Å. The spins form alternating (110) layers, 2.3 Å apart. Only some starts reach its moments, and DFT often gives such a metal moments that the real one lacks, so this one's may not be real.", "This is the lowest state found from ten collinear starts. The list's distances and energies, per magnetic atom, are from rougher runs with fewer k-points, on the structure relaxed from parallel spins. With the two compared states relaxed and with the full k-points, this state lies 17.9 meV per magnetic atom below the state without moments. The atoms that count as magnetic here are 1/3 of the Ti."]}}